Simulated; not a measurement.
{"formula": "La6CoPtAu2", "space_group": "P2_1/c", "property": "Mössbauer parameters", "of": {"nucleus": "197Au"}, "method": {"name": "r²SCAN", "program": "dft", "known_error": "Those of linear gold(I) were 11 to 38% too small, and those of square-planar gold(III) up to 1.9 mm/s off, most of all where the measured one is near zero."}, "notes": ["Spin–orbit coupling is left out, which can move the gradients at and beside Pt and Au. In our tests it moved some heavy elements' by next to nothing, and Bi's in Bi₂Se₃ by over half.", "Where the asymmetry is near 1, the signs and Vzz's axis say little.", "The line was fitted to shifts from −1.47 to +2.45 mm/s, so one outside that range may be further off.", "The remaining notes are on the crystal's structure and ground state.", "r²SCAN puts the magnetic metals Cr, Fe and Co too low in energy beside many of their compounds, so one that has been made can seem unstable, most of all where that element is among its competing phases."], "values": {"sites": {"Au": {"isomer_shift_mm_per_s": null, "quadrupole_splitting_mm_per_s": -1.48, "Vzz_1e21_V_per_m2": -12.3, "asymmetry": 0.94, "Vzz_axis": "at 88° to its shortest bond (to La)"}}}, "structure": {"cell": {"a": 7.119, "b": 7.718, "c": 13.276, "beta": 123.68}, "sites": [["La", "4e", 0.1093, 0.0392, 0.2497], ["La", "4e", 0.2391, 0.6988, 0.0704], ["La", "4e", 0.3705, 0.1731, 0.0684], ["Co", "2a", 0, 0, 0], ["Pt", "2d", 0.5, 0, 0.5], ["Au", "4e", 0.2946, 0.1014, 0.7445]], "relaxed_in": "r²SCAN", "starting_structure": "a calculated one from the Alexandria database"}, "ground_state": {"method": "r²SCAN", "program": "dft", "energy_above_hull_meV_per_atom": 62, "magnetic_order": "none"}, "notes_on_the_results": {"notes": ["The parameters are for atoms at rest. Velocities are for the γ ray of 77.3 keV. The splitting has the sign of eQVzz, for the ground level's tabulated quadrupole moment Q of +547 mb (Stone, IAEA, INDC(NDS)-0833, 2021).", "At Au the isomer shift comes out as +7.67 mm/s.", "By Löwdin's projections in the DFT code, Au's d orbitals hold 9.57 electrons, and dxy + dx²−y² − (dxz + dyz)/2 − dz² is −0.01, with z along the axis of Vzz. These counts move charge from anions to cations, so they compare only between sites with like neighbours, and to about 0.03 electron. A positive imbalance makes Vzz more positive, but uneven p orbitals, which aren't counted, often outweigh it.", "The isomer shift is against a source in Pt, from the density at the nucleus by a straight line that is fitted to the measured shifts of 12 sites. It misses those by nearly a fifth of their range, so the shift isn't given as a value."]}, "run_times": {"this_property": ["r²SCAN single point with electric field gradients (20 atoms, 336 k-points): 2.8 min on 16 vCPUs (Intel Xeon).", "r²SCAN single point with electric field gradients on a coarser k-mesh as a check (20 atoms, 150 k-points): 4.2 min on 4 vCPUs (Intel Xeon).", "r²SCAN single point (20 atoms, 150 k-points): 84 s on 16 vCPUs (Intel Xeon).", "Together these used 84 vCPU-minutes."]}}